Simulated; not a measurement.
{"formula": "LaRhSbO6", "space_group": "P312", "property": "magnetic ordering temperature, exchange couplings and magnons", "method": {"name": "r²SCAN fit to collinear orders' energies, with a classical Monte Carlo", "program": "The DFT code and UppASD 6.0.2", "known_error": "On insulators in our tests, it came within a quarter of the measured ordering temperature for 8 of 17, and was mostly too high."}, "notes": ["These values belong to the calculated collinear order, which may well not be the real one, and another order would have others.", "The couplings are from the energies of collinear orders, with the relaxed crystal held. 16 runs were made, in cells of up to 36 atoms. The k-meshes have 36 to 90 points. The order's distortion, which is averaged out of the structure, is left out of these runs too. It lowers the calculated order, so the model can understate that order's stability and its ordering temperature.", "The Curie–Weiss temperature is much rougher than an ordering temperature, and can have the wrong sign where couplings compete.", "With the same couplings, quantum spins S would have mean-field and Curie–Weiss temperatures (S + 1)/S times as large as these classical ones.", "The values leave out spin–orbit coupling.", "The remaining notes are on the crystal's structure and ground state.", "The magnetic orders were compared without spin–orbit coupling, which is strong on Rh, and can change which is lowest.", "r²SCAN can choose the wrong magnetic order, or give one to a crystal that really has none."], "caution": "Some of these results are doubtful; see the notes after them.", "structure": {"cell": {"a": 5.247, "c": 5.215}, "sites": [["La", "1a", 0, 0, 0], ["Rh", "1d", "1/3", "2/3", 0.5], ["Sb", "1f", "2/3", "1/3", 0.5], ["O", "6l", -0.0002, 0.3676, 0.2896]], "relaxed_in": "r²SCAN", "starting_structure": "a calculated one, made by putting other elements into a structure from the Materials Project or the Crystallography Open Database and relaxing it with the learned potential PET-OMat"}, "values": {"curie_temperature_K": null}, "ground_state": {"method": "r²SCAN", "program": "dft", "energy_above_hull_meV_per_atom": 41, "magnetic_order": "ferromagnetic", "kind_of_order_is_decided_in_this_method": false}, "notes_on_the_results": {"notes": ["The fit is too poor for any of the figures below to be given as a value. Such a misfit comes from couplings of more than two spins, from orbitals that are filled differently in different orders, or from longer couplings than could be fitted.", "They are fitted to E = −Σ J e·e over pairs of unit vectors, so a positive J favours parallel spins. There are 5 couplings, out to 9.1 Å, which take in those of longer bonds. Of the couplings, 4 are too small to tell from none, and taken as none. The fit misses the energies by 7.6 meV per spin, where those energies span 36 meV per spin. The spins are Rh 1.0 μB, by the orders' net moments.", "The chief couplings in meV, each with the first atom's number of such neighbours: Rh–Rh +3.47 (6 at 9.09 Å).", "All of one atom's couplings add up to: Rh +20.8 meV.", "In the model this order is stable against every small turn, so no spiral, canting or other order lies lower.", "In a classical Monte Carlo (UppASD) it orders at 41 K, against 81 K in mean field. In one direction its order has next to no stiffness, since its layers or chains are hardly coupled or since couplings cancel, and a lone layer or chain of such spins never quite orders. So the Monte Carlo's figure is only an estimate: the temperature at which the order spreads across the finite sample that was simulated, or across one of its layers. Whether and where the real crystal orders would depend on its anisotropy and on quantum fluctuations, which are left out. The Curie–Weiss temperature is +81 K.", "Magnons, by UppASD's linear spin-wave theory without anisotropy: their band is 62 meV wide, and the long waves depend too much on distant couplings to be settled.", "The remaining notes are on the crystal's structure and ground state.", "The magnetic order is undecided, since the lowest states are too close to rank with confidence.", "A distortion to a lower symmetry strains the crystal by up to 1.2% and shifts atoms by up to 0.05 Å, which is averaged out in the structure that is given.", "Without a U, the gap in r²SCAN of a compound with moments on an open d shell can be several times too narrow."]}, "run_times": {"this_property": ["r²SCAN single point, 14 runs (spin-polarised): from 14 s to 63 s (both of those: 36 atoms, 45 k-points) on 16 vCPUs (AMD EPYC), summing to 7.5 min.", "r²SCAN single point, 2 runs (18 atoms, 75 k-points, spin-polarised): 17 to 49 s each on 4 vCPUs (AMD EPYC).", "UppASD, classical Heisenberg Monte Carlo temperature scan with the model's ground state and spin waves (1 spin and 3 couplings per cell, supercells of some thousands of spins): 14 s on 16 vCPUs (Intel Xeon).", "Together these used 2.1 vCPU-hours."]}}